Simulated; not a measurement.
{"formula": "Ti3Rh5", "space_group": "Pbam", "property": "relaxed structure and formation energy", "method": {"name": "r²SCAN", "program": "dft", "known_error": "On alloys and other crystals with few anions or none in our tests, it missed measured formation enthalpies by 0.05 eV per atom and volumes by 1.5% on average."}, "notes": ["The hull is built from a list of measured and predicted phases of these elements, in the same method. Most of those were relaxed by a learned potential and then loosely by DFT, which in a few left the potential's cell as it was.", "In our tests the cohesive energies of 22 transition metals missed by 0.4 eV per atom on average, and a compound carries its elements' errors in proportion.", "The states at the Fermi level are averaged over about 0.1 eV.", "A label such as Ti1 counts that element's sites, in the structure's order.", "The formation energy is relative to ω-Ti (lower in r²SCAN than its usual form) and fcc Rh."], "caution": "Some of these results are doubtful; see the notes after them.", "structure": {"cell": {"a": 5.372, "b": 10.418, "c": 4.102}, "sites": [["Ti", "2a", 0, 0, 0], ["Ti", "4h", 0.1595, 0.3562, 0.5], ["Rh", "2c", 0, 0.5, 0], ["Rh", "4g", 0.1065, 0.7649, 0], ["Rh", "4h", 0.1863, 0.107, 0.5]], "relaxed_in": "r²SCAN", "before_relaxation": {"source": "a measured one from the Crystallography Open Database", "space_group": "Pbam", "cell": {"a": 5.36, "b": 10.42, "c": 4.08}, "sites": [["Ti", "2a", 0, 0, 0], ["Ti", "4h", 0.141, 0.368, 0.5], ["Rh", "2c", 0, 0.5, 0], ["Rh", "4g", 0.102, 0.772, 0], ["Rh", "4h", 0.184, 0.11, 0.5]]}}, "values": {"formation_energy_eV_per_atom": -0.838, "energy_above_hull_meV_per_atom": 0, "cohesive_energy_eV_per_atom": 5.99, "band_gap_eV": 0.0, "states_at_fermi_level_per_eV_per_atom": 0.49, "unenhanced_sommerfeld_coefficient_mJ_per_K2_per_mol_of_atoms": 1.16, "density_g_per_cm3": 9.52, "volume_Å3_per_atom": 14.35, "magnetic_order": "none", "dimensions_of_bonding": 3, "is_polar": false, "nearest_neighbours_Å": {"Ti–Rh": 2.52}, "neighbours": {"Ti1": "8 Rh (2 at 2.52, 4 at 2.54 and 2 at 2.69 Å) and 4 Ti at 3.13 Å", "Ti2": "10 Rh at 2.57 to 2.86 Å and 2 Ti at 3.13 Å", "Rh1": "6 Ti (4 at 2.68 and 2 at 2.69 Å) and 6 Rh (2 at 2.82 and 4 at 2.88 Å)", "Rh2": "5 Ti (1 at 2.52, 2 at 2.59 and 2 at 2.80 Å) and 7 Rh at 2.70 to 2.91 Å", "Rh3": "6 Ti at 2.54 to 2.86 Å and 7 Rh at 2.85 to 3.00 Å"}, "lowest_mixture_of_other_formulas": [{"formula": "TiRh2", "space_group": "Pnma", "share_of_atoms": 0.75, "formation_energy_eV_per_atom": -0.785, "structure_is_from": "OQMD"}, {"formula": "TiRh", "space_group": "Cmcm", "share_of_atoms": 0.25, "formation_energy_eV_per_atom": -0.814, "structure_is_by_analogy": true}], "energy_above_that_mixture_meV_per_atom": -45}, "measured": ["Measured at an unlisted temperature: a = 5.360 Å, b = 10.420 Å and c = 4.080 Å (Transactions of the Metallurgical Society of AIME 245, 1207, 1969; COD 1523696). The relaxed volume is 0.7% larger. In the measured cell, the relaxed fractional coordinates put every atom within 0.16 Å of its measured place.", "Measured: volume 14.24 Å³/atom (diffraction)."], "notes_on_the_results": {"notes": ["DFT reaches this structure both by itself and after a learned potential has taken the relaxation's first steps. No distortion of lower symmetry was looked for, except any that an order of spins or orbitals brings, so the crystal may be unstable against one.", "Learned potentials relaxed some other structures of this formula and put them higher, and DFT didn't calculate them, so one may still be lower.", "No lower state came from starting with parallel or opposed spins."]}, "run_times": {"relaxation_and_ground_state": ["r²SCAN single point, 4 runs (16 atoms): from 16 s (168 k-points, light settings) to 48 s (48 k-points, spin-polarised) on 4 vCPUs, summing to 2.4 min.", "r²SCAN single point, 10 runs: from 9 s (16 atoms, 378 k-points) to 2.1 min (16 atoms, 168 k-points, spin-polarised, light settings) on 16 vCPUs, summing to 11 min.", "r²SCAN relaxation, 2 runs (16 atoms): 51 s (64 k-points, 6 steps) and 81 s (168 k-points, 7 steps) on 16 vCPUs.", "r²SCAN single point with band energies (16 atoms, 210 k-points, bands at 198 k-points): 43 s on 16 vCPUs (AMD EPYC).", "Together these used 3.9 vCPU-hours."]}}